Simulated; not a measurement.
{"formula": "Mg3Pd2Al", "space_group": "Fd-3m", "property": "electric field gradients and quadrupole couplings", "method": {"name": "r²SCAN", "program": "our DFT code", "known_error": "In our tests on 74 crystals, 83 quadrupole couplings of various elements lay typically 10% from the measured ones, and within 25% four times in five, though small ones can be far off."}, "notes": ["The gradients are for atoms at rest. Vzz is the tensor's principal value of largest size. A coupling is the size of eQVzz/h, for the isotope's tabulated quadrupole moment Q (Stone, IAEA, INDC(NDS)-0833, 2021).", "The gradient at Pd is what is left of large parts that cancel. In our repeats of gradients over 0.3 × 10²¹ V/m² that passed our other checks, our DFT code's and VASP's sizes differed by over a quarter at 3 of 36 sites of Pd and 12 of 55 of Pt."], "caution": "Some of these results are doubtful; see the notes after them.", "values": {"sites": {"Mg": {"Vzz_1e21_V_per_m2": -1.76, "asymmetry": 0.39, "isotope": "25Mg", "quadrupole_coupling_size_MHz": 8.46, "highest_NQR_line_MHz": 2.47}, "Pd": {"Vzz_1e21_V_per_m2": -6.41, "asymmetry": 0.0, "isotope": "105Pd", "quadrupole_coupling_size_MHz": 102, "highest_NQR_line_MHz": 30.7}, "Al": {"Vzz_1e21_V_per_m2": -1.71, "asymmetry": 0.0, "Vzz_axis": "along ⟨111⟩", "isotope": "27Al", "quadrupole_coupling_size_MHz": 6.04, "highest_NQR_line_MHz": 1.81}}}, "structure": {"origin_choice": 2, "cell": {"a": 11.836}, "sites": [["Mg", "48f", 0.4313, 0.125, 0.125], ["Pd", "32e", 0.2125, 0.2125, 0.2125], ["Al", "16c", 0, 0, 0]], "relaxed_in": "r²SCAN", "starting_structure": "a guess, made by putting other elements into another crystal's structure, and relaxing or resizing it with learned potentials"}, "ground_state": {"method": "r²SCAN", "program": "our DFT code", "energy_above_hull_meV_per_atom": 0, "magnetic_order": "none"}, "notes_on_the_results": {"notes": ["Among the atoms of Al, Vzz lies along 4 different directions.", "By Löwdin's projections, Al's p orbital along the axis of Vzz holds 0.87 electrons, and the two across it 0.95 each on average. These counts move charge from anions to cations, so they compare only between sites with like neighbours, and to about 0.03 electron. In our tests an imbalance of under 0.2 electron followed the gradient poorly.", "At Mg and Pd, a coarser mesh of k-points may change the gradient by up to a quarter, or by 0.04 × 10²¹ V/m² where it is small."]}, "run_times": {"this_property": ["Our DFT code, r²SCAN single point with electric field gradients (24 atoms, 8×8×8 k-mesh): 14 s on 16 vCPUs (AMD EPYC).", "Our DFT code, r²SCAN single point with electric field gradients (24 atoms, 6×6×6 k-mesh): 41 s on 4 vCPUs (Intel Xeon).", "Our DFT code, r²SCAN single point (24 atoms, 6×6×6 k-mesh): 26 s on 4 vCPUs (AMD EPYC).", "Together these used 8.2 vCPU-minutes."]}}